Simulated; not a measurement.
{"formula": "RbNpSn2Br8", "space_group": "P2/m", "property": "relaxed structure and formation energy", "method": {"name": "r²SCAN+rVV10", "program": "dft", "known_error": "On compounds of Pa to Cm in our tests, with or without rVV10, it missed over 50 measured formation enthalpies by 0.07 to 0.08 eV per atom and 147 volumes by 2.2% on average."}, "notes": ["A learned potential took the relaxation's first steps, and DFT finished it. No distortion of lower symmetry was looked for, except any that an order of spins or orbitals brings, so the crystal may be unstable against one.", "The values with spin–orbit coupling rest on a further run, with no atom moved and the spins started along c. All the others leave it out. With Pa to Cm we haven't tested the coupling's effect on the formation energy against measurement, and it can differ much between functionals and between programs.", "The hull is built from a list of measured and predicted phases of these elements, in the same method. Most of those were relaxed by a learned potential and then loosely by DFT, which in a few left the potential's cell as it was.", "In our tests the cohesive energies of Th to Cm missed by up to 1 eV per atom.", "A label such as Br1 counts that element's sites, in the structure's order.", "Our list of phases has no other structure of this formula, so none was compared.", "A partly filled 5f shell has several states in r²SCAN, and a calculation can end in one that is up to 0.1 eV per atom above the lowest, with another gap and another ranking of the magnetic orders.", "The moments on neptunium are the spins alone, without the orbital moment, which opposes the spin and is usually as large or larger. The real moments on neptunium, and their order, may be quite different, or they may vanish.", "Neptunium has no stable isotope, so this crystal is radioactive.", "With spin–orbit coupling a gap in r²SCAN+rVV10 is usually too narrow, so it needn't be nearer the real one than the gap without.", "r²SCAN+rVV10 can choose the wrong magnetic order, or give one to a crystal that really has none."], "caution": "Some of these results are doubtful; see the notes after them.", "structure": {"cell": {"a": 6.897, "b": 9.077, "c": 7.045, "beta": 91.06}, "sites": [["Rb", "1a", 0, 0, 0], ["Np", "1b", 0, 0.5, 0], ["Sn", "2l", 0.5, 0.2467, 0.5], ["Br", "2m", 0.2623, 0, 0.6105], ["Br", "2n", 0.2345, 0.5, 0.6599], ["Br", "4o", 0.265, 0.2794, 0.1456]], "relaxed_in": "r²SCAN+rVV10", "before_relaxation": {"source": "a calculated one from the Alexandria database", "space_group": "P2/m", "cell": {"a": 6.994, "b": 9.256, "c": 7.25, "beta": 91.14}, "sites": [["Rb", "1a", 0, 0, 0], ["Np", "1b", 0, 0.5, 0], ["Sn", "2l", 0.5, 0.2472, 0.5], ["Br", "2m", 0.2732, 0, 0.6193], ["Br", "2n", 0.2449, 0.5, 0.6777], ["Br", "4o", 0.2504, 0.2829, 0.1592]]}}, "values": {"formation_energy_eV_per_atom": -1.327, "energy_above_hull_meV_per_atom": 97, "cohesive_energy_eV_per_atom": 3.37, "band_gap_eV": 1.72, "gap_is_direct": false, "least_direct_gap_eV": 1.76, "density_g_per_cm3": 4.52, "volume_Å3_per_atom": 36.74, "magnetic_order": "ferromagnetic", "kind_of_order_is_decided_in_this_method": false, "net_moment_μB_per_formula_unit": 4.0, "formation_energy_with_spin_orbit_eV_per_atom": -1.3, "band_gap_with_spin_orbit_eV": 1.41, "dimensions_of_bonding": 3, "is_polar": false, "nearest_neighbours_Å": {"Np–Br": 2.89, "Sn–Br": 2.89, "Rb–Br": 3.28}, "neighbours": {"Rb": "6 Br (4 at 3.28 and 2 at 3.31 Å) [RbBr₆ octahedron, angles 79 to 101°]", "Np": "6 Br (4 at 2.89 and 2 at 2.92 Å) [NpBr₆ octahedron, angles 86 to 94°]", "Sn": "6 Br (2 at 2.89, 2 at 2.97 and 2 at 3.16 Å) [SnBr₆ octahedron, angles 78 to 99°]", "Br1": "2 Sn at 2.89 Å (102° apart) and 1 Rb at 3.31 Å", "Br2": "1 Np at 2.92 Å and 2 Sn at 3.16 Å", "Br3": "1 Np at 2.89 Å, 1 Sn at 2.97 Å and 1 Rb at 3.28 Å"}, "lowest_mixture_of_other_formulas": [{"formula": "RbSn2Br5", "space_group": "I4/mcm", "share_of_atoms": 0.667, "formation_energy_eV_per_atom": -1.161, "structure_is_from": "the Materials Project"}, {"formula": "NpBr3", "space_group": "P6_3/m", "share_of_atoms": 0.333, "formation_energy_eV_per_atom": -1.952, "structure_is_from": "the Materials Project"}], "energy_above_that_mixture_meV_per_atom": 97}, "notes_on_the_results": {"notes": ["The lowest orders that were compared lie within 1 meV per magnetic atom of each other, so in this method the crystal would order only below about 10 K, if at all, unless other pairs of spins couple more strongly.", "Through its 6 Br, Np shares corners with 8 Sn. Through its 6 Br, Sn shares edges with 2 Sn, and corners with 4 Np. That count leaves out Rb.", "The formation energy is relative to bcc Rb, α-Np, grey Sn and solid Br₂.", "The magnetic order is undecided, since the lowest states are too close to rank with confidence.", "The gap depends on the order: in r²SCAN+rVV10 and on the same k-points, another state, with opposed spins and no net moment, has a gap that is 0.08 eV wider.", "The band gap is indirect, from the zone-boundary point k = (0.5, 0.5, 0) to a point near k = (0.29, 0, −0.06). Both edges of the gap belong to the majority spin. The least direct gap within one spin lies at the zone-boundary point k = (0.5, 0, 0). r²SCAN puts the filled 5f levels of neptunium too high and the empty ones too low, so the real gap may be much wider than r²SCAN's, as it was by 1.5 to 2 eV in our tests of three dioxides. Here k is in the reciprocal axes of the conventional cell."]}, "run_times": {"relaxation_and_ground_state": ["The learned potential PET-OMat, first guess at the structure, which DFT may not use (12 atoms): 10 s on 4 vCPUs (AMD EPYC).", "r²SCAN+rVV10 single point, 3 runs (12 atoms, spin-polarised): from 54 s (16 k-points, light settings) to 2.5 min (24 k-points) on 4 vCPUs (Intel Xeon), summing to 4.9 min.", "r²SCAN+rVV10 single point, 9 runs (spin-polarised, light settings): from 25 s (12 atoms, 36 k-points) to 1.7 min (48 atoms, 9 k-points) on 16 vCPUs (Intel Xeon), summing to 5.7 min.", "r²SCAN+rVV10 relaxation, 4 runs (spin-polarised): from 98 s (12 atoms, 96 k-points, 2 steps) to 4.0 min (12 atoms, 24 k-points, 12 steps) on 16 vCPUs (Intel Xeon), summing to 12 min.", "r²SCAN+rVV10 single point with band energies, 4 runs (12 atoms, spin-polarised): from 57 s (16 k-points, bands at 16 k-points) to 3.4 min (96 k-points, bands at 44 k-points) on 16 vCPUs (Intel Xeon), summing to 7.1 min.", "r²SCAN+rVV10+SOC single point with band energies, 2 runs (12 atoms, 16 k-points): 12 min (bands at 16 k-points) and 18 min (with a search for the band edges over many further k-points) on 16 vCPUs (Intel Xeon).", "Together these used 15 vCPU-hours."]}}